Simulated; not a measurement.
{"formula": "Ag6Ga2Al", "space_group": "P-1", "property": "electric field gradients and quadrupole couplings", "method": {"name": "r²SCAN", "program": "dft", "known_error": "In our tests on 74 crystals, 83 quadrupole couplings of various elements lay typically 10% from the measured ones, and within 25% four times in five, though small ones can be far off."}, "notes": ["The gradients are for atoms at rest. Vzz is the tensor's principal value of largest size. A coupling is the size of eQVzz/h, for the isotope's tabulated quadrupole moment Q (Stone, IAEA, INDC(NDS)-0833, 2021). A site's number counts its element's sites in the structure's order."], "caution": "Some of these results are doubtful; see the notes after them.", "values": {"sites": {"Ag1": {"Vzz_1e21_V_per_m2": 2.23, "asymmetry": 0.88}, "Ag2": {"Vzz_1e21_V_per_m2": 2.02, "asymmetry": 0.85}, "Ag3": {"Vzz_1e21_V_per_m2": -1.38, "asymmetry": 0.75}, "Ga": {"Vzz_1e21_V_per_m2": 1.58, "asymmetry": 0.98, "isotope": "69Ga", "quadrupole_coupling_size_MHz": 6.53, "highest_NQR_line_MHz": 3.75}, "Al": {"Vzz_1e21_V_per_m2": 0.99, "asymmetry": 0.7, "Vzz_axis": "at 75° to its shortest bond (to Ag)", "isotope": "27Al", "quadrupole_coupling_size_MHz": 3.49, "highest_NQR_line_MHz": 0.971}}}, "structure": {"cell": {"a": 5.06, "b": 5.033, "c": 6.208, "alpha": 84.05, "beta": 76.15, "gamma": 80.37}, "sites": [["Ag", "2i", 0.1159, 0.2269, 0.5604], ["Ag", "2i", 0.3385, 0.6825, 0.6825], ["Ag", "2i", 0.4337, 0.8694, 0.2136], ["Ga", "2i", 0.2048, 0.4371, 0.1193], ["Al", "1a", 0, 0, 0]], "relaxed_in": "r²SCAN", "starting_structure": "a calculated one from the Alexandria database"}, "ground_state": {"method": "r²SCAN", "program": "dft", "energy_above_hull_meV_per_atom": 44, "magnetic_order": "none"}, "notes_on_the_results": {"notes": ["At Al, a coarser mesh of k-points changes the gradient by 6%.", "By Löwdin's projections, Al's p orbital along the axis of Vzz holds 0.69 electrons, and the two across it 0.86 each on average. These counts move charge from anions to cations, so they compare only between sites with like neighbours, and to about 0.03 electron. In our tests an imbalance of under 0.2 electron followed the gradient poorly.", "At Ag1, Ag2, Ag3 and Ga, a coarser mesh of k-points may change the gradient by up to a quarter, or by 0.04 × 10²¹ V/m² where it is small.", "Where the asymmetry is near 1, Vzz's sign and axis say little."]}, "run_times": {"this_property": ["r²SCAN single point with electric field gradients, 2 runs (9 atoms): 44 s (1,352 k-points) and 63 s (2,688 k-points) on 16 vCPUs (AMD EPYC).", "r²SCAN single point (9 atoms, 600 k-points): 19 s on 16 vCPUs (AMD EPYC).", "Together these used 34 vCPU-minutes."]}}